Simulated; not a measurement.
{"formula": "Y2ScZn3", "space_group": "P-3m1", "property": "electric field gradients and quadrupole couplings", "method": {"name": "r²SCAN", "program": "dft", "known_error": "In our tests on 74 crystals, 83 quadrupole couplings of various elements lay typically 10% from the measured ones, and within 25% four times in five, though small ones can be far off."}, "notes": ["The gradients are for atoms at rest. Vzz is the tensor's principal value of largest size. A coupling is the size of eQVzz/h, for the isotope's tabulated quadrupole moment Q (Stone, IAEA, INDC(NDS)-0833, 2021). A site's number counts its element's sites in the structure's order."], "caution": "Some of these results are doubtful; see the notes after them.", "values": {"sites": {"Y": {"Vzz_1e21_V_per_m2": -0.19, "asymmetry": 0.0}, "Sc": {"Vzz_1e21_V_per_m2": 0.2, "asymmetry": 0.0, "Vzz_axis": "along c (towards a neighbouring Zn)", "isotope": "45Sc", "quadrupole_coupling_size_MHz": 1.08, "highest_NQR_line_MHz": 0.231}, "Zn1": {"Vzz_1e21_V_per_m2": -1.17, "asymmetry": 0.0, "isotope": "67Zn", "quadrupole_coupling_size_MHz": 3.46, "highest_NQR_line_MHz": 1.04}, "Zn2": {"Vzz_1e21_V_per_m2": 0.69, "asymmetry": 0.0, "isotope": "67Zn", "quadrupole_coupling_size_MHz": 2.04, "highest_NQR_line_MHz": 0.611}}}, "structure": {"cell": {"a": 4.935, "c": 6.052}, "sites": [["Y", "2d", "1/3", "2/3", 0.3182], ["Sc", "1a", 0, 0, 0], ["Zn", "1b", 0, 0, 0.5], ["Zn", "2d", "1/3", "2/3", 0.8319]], "relaxed_in": "r²SCAN", "starting_structure": "a calculated one from the Alexandria database"}, "ground_state": {"method": "r²SCAN", "program": "dft", "energy_above_hull_meV_per_atom": 15, "magnetic_order": "none"}, "notes_on_the_results": {"notes": ["At Y, Zn1 and Zn2, a coarser mesh of k-points may change the gradient by up to a quarter, or by 0.04 × 10²¹ V/m² where it is small.", "The remaining notes are on the crystal's structure and ground state.", "Another structure of this formula, one from Alexandria in space group P4/mmm, lies 6 meV per atom below the crystal."]}, "run_times": {"this_property": ["r²SCAN single point with electric field gradients (6 atoms, 3,888 k-points): 14 s on 16 vCPUs (AMD EPYC).", "r²SCAN single point with electric field gradients (6 atoms, 1,764 k-points): 27 s on 4 vCPUs (AMD EPYC).", "Together these used 5.5 vCPU-minutes."]}}